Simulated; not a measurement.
{"material": "amorphous SiO₂/largely crystalline HfO₂ with an oxide layer of 75% Ti and 25% Dy", "family": "dipole layers between amorphous silica and largely crystalline hafnia", "design": {"dopant": "Dy", "codopant": "Ti", "share": 75}, "added_cations_1e14_per_cm2": {"Dy": 1.81, "Ti": 5.44}, "method": "Learned potentials made this structure. NEP89 quenched the two films, and PET-MAD relaxed them, and then, with every mass set to 25 u, melted the middle of the stack at 5000 K, held it at 3200 K for 4.5 ps, cooled it to 1400 K in 9 ps and then to 100 K, and relaxed it. r²SCAN in our DFT code at 500 eV (PAW, Γ point, dipole correction) then relaxed it for up to 12 steps, towards 0.12 eV/Å. Atoms tagged 0 stayed where the potentials put them, and those tagged 2 moved as one body. The undoped stacks' and crystalline oxides' values were calculated beforehand in our DFT code, with the same PAW files. A threshold shift is the vacuum step of a blank, which is the same stack with a layer of HfO₂, less this stack's. The learned potential is poor for open 4f shells, so it melted Y in place of Dy, and only the DFT relaxation tells the two apart. There Dy is trivalent, with its 4f electrons held in the core, so their levels are left out of the gap.", "check_against_measurements": "This method missed its check: for six elements, differences between mean shifts were 0.32 V off, where 0.25 was allowed and predicting no change gives 0.44. That supports a large change's direction, and not its size. The other quantities are unchecked. Measured with Dy alone, in other stacks: about −0.25 V from a 1 nm cap, of which an unknown share reached the interface (Van Elshocht et al., Journal of Vacuum Science and Technology B 27, 209, 2009). Measured with Ti alone, in other stacks: about +0.25 V for 1 nm of its oxide (Maeng et al., Applied Physics Letters 96, 082905, 2010).", "limits": "There is no silicon channel, gate metal or fixed charge, and the layer was put at the interface by hand. The potentials have no explicit long-range electrostatics. PET-MAD's energies favour large dipoles more than r²SCAN's do, so it probably exaggerates differences between layers. The slab's free faces can set its gap. The melt's height is fixed by an assumed volume for each oxide, which the added thickness mostly repeats.", "note": "This is one small glass. Its step scatters from glass to glass by 0.6 to 1.2 V, depending on the layer, so only the mean of many is a prediction. A state's shares are as our DFT code divides it among the atoms, and another division would give other shares.", "caution": "Some of these results are doubtful; see the notes after them.", "zero_of_the_shifts": "The blank only adds HfO₂ to HfO₂, which should shift nothing, yet its vacuum step lies 0.26 ± 0.05 V from that of the stack with no layer, for an unknown cause. So the zero of these shifts is unsure by about that much, and those from the blank were mostly more negative than the measured ones. This layer's mean shift is negative from the blank and positive from the stack with no layer, so the calculation doesn't show which way it moves a threshold.", "threshold_shift_of_all_cells_V": {"mean": -0.011, "standard_error": 0.064, "cells": 127, "mean_from_the_stack_with_no_layer": 0.257}, "r2SCAN": {"vacuum_step_hafnia_less_silica_eV": -3.101, "slab_gap_eV": 1.507, "highest_filled_state_shares": {"O": 0.96, "Si": 0.04, "Hf": 0.0, "Ti": 0.0, "Dy": 0.0}, "lowest_empty_state_shares": {"O": 0.18, "Si": 0.0, "Hf": 0.03, "Ti": 0.79, "Dy": 0.0}, "threshold_shift_V": 1.406, "largest_force_left_eV_per_angstrom": 0.076, "dopants": {"Dy": {"effective_coordination_number": 5.2, "oxygen_bond_angstrom": 2.253, "share_of_its_oxygens_on_Si": 0.22, "share_of_its_oxygens_on_Hf": 0.56}, "Ti": {"effective_coordination_number": 4.07, "oxygen_bond_angstrom": 1.846, "share_of_its_oxygens_on_Si": 0.11, "share_of_its_oxygens_on_Hf": 0.56}}, "Si_O_Si_bridges": 47, "oxygens_on_one_Si": 3, "O_O_bonds": 0}, "structure_from_the_learned_potentials": {"cell_angstrom": [10.5, 10.5, 29.0], "elements": "O O O O O Si Si O O O O O O O Si O O Si O O O Si Si Si Si O O Si O O O Si O Si O O O O O O O Si O O O Si O Si O O Si Si O O Si O Si O O Si Si O O O Si O Si O O Si O Si O O O O Hf Hf O Hf Hf O O O O O O O O Hf O O Hf Hf O Hf O Hf Hf O O O Hf O Hf Hf O Hf O Hf O O O O Hf O Hf Hf O Hf O Hf O Hf O O O O O O O O O O O O O O O Hf Hf Hf O O O O O Ti Ti Dy Dy O O O O Ti O O O O Ti O O Ti O O Ti", "tags": "00010000110000011110000101110100111110010010011010111110110100111001111021121221221111122221212221111121122211212212122211121112221211222121211211111111111111111111111", "positions_angstrom": [[8.595, 2.858, 5.128], [7.49, 2.323, 7.438], [4.572, 2.184, 7.722], [6.055, 6.376, 10.765], [8.938, 7.068, 8.379], [7.246, 3.088, 6.029], [4.482, 1.883, 6.133], [7.182, 4.684, 6.311], [7.45, 3.232, 11.675], [4.792, 0.041, 9.388], [0.291, 10.341, 7.792], [3.583, 8.041, 5.676], [9.866, 8.601, 6.086], [5.073, 6.066, 6.24], [10.054, 2.414, 5.73], [9.679, 4.444, 11.98], [9.801, 5.86, 14.206], [4.718, 1.648, 9.188], [3.428, 2.216, 9.976], [5.875, 2.416, 5.449], [7.478, 7.368, 6.278], [3.532, 6.531, 6.28], [8.811, 2.454, 8.36], [4.538, 6.475, 10.381], [6.568, 6.095, 6.814], [8.871, 3.622, 9.443], [2.569, 9.663, 10.504], [3.422, 2.388, 11.58], [2.935, 6.519, 7.8], [3.794, 5.184, 9.593], [10.207, 0.818, 5.392], [3.209, 9.513, 6.263], [2.846, 3.845, 11.933], [10.034, 8.886, 11.609], [0.832, 9.552, 12.463], [2.384, 1.271, 12.116], [8.989, 1.129, 9.278], [2.65, 5.409, 5.466], [6.499, 6.269, 8.435], [6.052, 2.318, 9.772], [4.184, 0.282, 5.888], [2.167, 3.931, 6.007], [1.409, 5.395, 10.046], [8.343, 9.506, 7.905], [10.048, 2.59, 7.34], [7.429, 6.847, 9.679], [4.962, 2.158, 12.127], [9.527, 10.202, 8.802], [8.294, 5.775, 10.531], [0.786, 3.398, 5.304], [2.355, 5.306, 11.433], [2.37, 10.146, 12.038], [10.118, 9.385, 10.088], [4.328, 7.919, 9.672], [10.148, 5.853, 12.614], [2.064, 4.099, 7.641], [3.694, 9.341, 9.372], [3.501, 6.431, 11.676], [1.741, 9.798, 5.668], [8.493, 4.236, 10.882], [8.673, 8.107, 7.11], [3.147, 9.31, 7.866], [1.303, 5.733, 12.622], [6.103, 8.877, 12.576], [7.246, 9.418, 11.576], [3.262, 2.797, 5.602], [2.335, 5.307, 8.712], [7.439, 8.434, 10.284], [6.948, 0.512, 11.351], [6.412, 2.033, 11.321], [7.848, 9.821, 19.547], [0.245, 10.005, 6.202], [3.962, 2.744, 23.806], [5.055, 2.763, 20.13], [4.973, 4.537, 18.142], [1.52, 2.743, 23.866], [9.033, 0.91, 19.792], [2.669, 4.492, 23.441], [9.17, 7.992, 21.852], [5.24, 9.744, 17.016], [0.081, 6.242, 22.342], [9.21, 9.748, 23.802], [5.117, 6.284, 20.143], [2.131, 4.529, 18.171], [9.436, 8.752, 15.126], [1.05, 3.685, 14.434], [7.657, 7.019, 16.915], [9.21, 2.747, 23.804], [6.768, 2.745, 23.859], [2.668, 0.992, 23.44], [6.449, 0.995, 22.041], [10.28, 6.412, 20.2], [7.915, 4.494, 23.433], [3.586, 4.34, 19.679], [1.52, 9.741, 23.865], [0.083, 2.744, 22.336], [9.172, 1.001, 21.848], [0.827, 2.891, 18.302], [3.929, 0.84, 19.699], [5.006, 9.661, 20.237], [6.498, 0.543, 14.158], [10.246, 2.827, 20.192], [2.669, 7.991, 23.442], [5.419, 1.015, 18.181], [1.157, 9.66, 18.555], [5.331, 6.245, 22.332], [6.445, 4.495, 22.042], [7.916, 7.994, 23.434], [7.392, 10.038, 16.663], [6.256, 2.858, 18.199], [3.922, 0.995, 21.854], [9.83, 8.39, 18.069], [6.769, 6.245, 23.857], [3.962, 9.747, 23.811], [1.072, 6.196, 18.613], [3.92, 7.998, 21.855], [3.686, 8.017, 19.773], [7.918, 0.995, 23.432], [1.197, 0.994, 22.05], [0.084, 9.742, 22.335], [2.12, 7.894, 18.335], [8.739, 4.468, 19.792], [3.208, 10.379, 17.838], [5.331, 2.744, 22.333], [4.275, 0.353, 15.539], [10.5, 0.934, 18.404], [10.052, 3.054, 16.606], [1.195, 4.495, 22.055], [1.522, 6.242, 23.872], [3.965, 6.245, 23.808], [10.329, 9.66, 20.252], [6.77, 9.745, 23.86], [1.161, 9.756, 16.484], [9.273, 1.432, 14.662], [9.167, 4.5, 21.849], [3.918, 4.498, 21.852], [9.21, 6.244, 23.813], [7.799, 2.555, 19.502], [1.197, 7.989, 22.053], [8.841, 8.136, 19.861], [5.331, 9.745, 22.336], [6.194, 6.236, 18.414], [7.014, 2.441, 16.376], [6.447, 7.996, 22.043], [1.908, 2.127, 16.639], [7.726, 6.42, 19.751], [1.662, 7.975, 14.564], [0.432, 2.263, 15.155], [5.167, 9.688, 13.906], [1.505, 5.822, 14.856], [9.105, 5.032, 16.33], [2.485, 9.787, 20.089], [1.466, 0.65, 14.552], [2.559, 2.446, 19.485], [5.394, 8.633, 15.343], [2.563, 0.545, 16.097], [2.625, 6.147, 20.022], [3.497, 9.634, 13.057], [10.004, 7.29, 11.868], [10.083, 4.634, 18.425], [0.661, 9.346, 14.681], [0.422, 6.166, 16.647], [7.498, 4.605, 18.033], [7.663, 1.058, 15.369], [8.712, 9.468, 12.318], [5.036, 7.96, 18.085], [8.567, 8.56, 16.642]]}, "structure_after_r2SCAN": {"cell_angstrom": [10.5, 10.5, 29.0], "elements": "O O O O O Si Si O O O O O O O Si O O Si O O O Si Si Si Si O O Si O O O Si O Si O O O O O O O Si O O O Si O Si O O Si Si O O Si O Si O O Si Si O O O Si O Si O O Si O Si O O O O Hf Hf O Hf Hf O O O O O O O O Hf O O Hf Hf O Hf O Hf Hf O O O Hf O Hf Hf O Hf O Hf O O O O Hf O Hf Hf O Hf O Hf O Hf O O O O O O O O O O O O O O O Hf Hf Hf O O O O O Ti Ti Dy Dy O O O O Ti O O O O Ti O O Ti O O Ti", "tags": "00010000110000011110000101110100111110010010011010111110110100111001111021121221221111122221212221111121122211212212122211121112221211222121211211111111111111111111111", "positions_angstrom": [[8.595, 2.858, 5.128], [7.49, 2.323, 7.438], [4.572, 2.184, 7.722], [6.077, 6.37, 10.77], [8.938, 7.068, 8.379], [7.246, 3.088, 6.029], [4.482, 1.883, 6.133], [7.182, 4.684, 6.311], [7.477, 3.232, 11.682], [4.841, 0.02, 9.368], [0.291, 10.341, 7.792], [3.583, 8.041, 5.676], [9.866, 8.601, 6.086], [5.073, 6.066, 6.24], [10.054, 2.414, 5.73], [9.695, 4.452, 12.001], [9.93, 5.796, 14.269], [4.744, 1.627, 9.176], [3.454, 2.167, 9.99], [5.875, 2.416, 5.449], [7.478, 7.368, 6.278], [3.532, 6.531, 6.28], [8.811, 2.454, 8.36], [4.565, 6.471, 10.371], [6.568, 6.095, 6.814], [8.875, 3.618, 9.453], [2.644, 9.643, 10.536], [3.455, 2.37, 11.585], [2.935, 6.519, 7.8], [3.793, 5.174, 9.605], [10.207, 0.818, 5.392], [3.209, 9.513, 6.263], [2.879, 3.83, 11.929], [10.082, 8.887, 11.628], [0.905, 9.523, 12.493], [2.438, 1.248, 12.161], [8.988, 1.126, 9.284], [2.65, 5.409, 5.466], [6.499, 6.269, 8.435], [6.074, 2.297, 9.777], [4.184, 0.282, 5.888], [2.167, 3.931, 6.007], [1.42, 5.399, 10.056], [8.343, 9.506, 7.905], [10.048, 2.59, 7.34], [7.453, 6.844, 9.666], [4.996, 2.165, 12.143], [9.527, 10.202, 8.802], [8.327, 5.788, 10.538], [0.786, 3.398, 5.304], [2.402, 5.291, 11.415], [2.439, 10.126, 12.063], [10.136, 9.385, 10.103], [4.362, 7.905, 9.65], [10.205, 5.838, 12.649], [2.064, 4.099, 7.641], [3.732, 9.331, 9.355], [3.532, 6.431, 11.673], [1.741, 9.798, 5.668], [8.515, 4.248, 10.885], [8.673, 8.107, 7.11], [3.147, 9.31, 7.866], [1.352, 5.702, 12.628], [6.196, 8.852, 12.642], [7.302, 9.416, 11.595], [3.262, 2.797, 5.602], [2.335, 5.307, 8.712], [7.464, 8.43, 10.309], [6.959, 0.503, 11.396], [6.438, 2.031, 11.323], [7.994, 9.761, 19.609], [0.245, 10.005, 6.202], [4.075, 2.697, 23.892], [5.178, 2.718, 20.223], [5.088, 4.492, 18.224], [1.633, 2.697, 23.952], [9.16, 0.856, 19.873], [2.782, 4.446, 23.526], [9.283, 7.946, 21.938], [5.338, 9.693, 17.064], [0.194, 6.195, 22.428], [9.323, 9.701, 23.888], [5.251, 6.237, 20.237], [2.254, 4.459, 18.264], [9.554, 8.666, 15.208], [1.185, 3.592, 14.458], [7.782, 6.978, 17.01], [9.323, 2.7, 23.89], [6.881, 2.698, 23.945], [2.782, 0.946, 23.525], [6.562, 0.948, 22.127], [10.42, 6.371, 20.281], [8.028, 4.448, 23.519], [3.71, 4.279, 19.754], [1.633, 9.694, 23.951], [0.196, 2.698, 22.422], [9.285, 0.954, 21.934], [0.938, 2.845, 18.358], [4.049, 0.791, 19.769], [5.129, 9.616, 20.328], [6.571, 0.505, 14.24], [10.368, 2.783, 20.268], [2.782, 7.945, 23.528], [5.524, 0.975, 18.255], [1.286, 9.619, 18.608], [5.444, 6.198, 22.418], [6.558, 4.448, 22.128], [8.029, 7.947, 23.52], [7.489, 9.991, 16.728], [6.376, 2.807, 18.273], [4.035, 0.948, 21.94], [9.96, 8.336, 18.136], [6.882, 6.199, 23.943], [4.075, 9.7, 23.897], [1.207, 6.137, 18.678], [4.034, 7.952, 21.941], [3.807, 7.975, 19.852], [8.032, 0.948, 23.517], [1.31, 0.947, 22.136], [0.198, 9.696, 22.421], [2.233, 7.85, 18.442], [8.861, 4.42, 19.865], [3.315, 10.322, 17.907], [5.444, 2.698, 22.419], [4.381, 0.321, 15.624], [10.6, 0.887, 18.467], [10.187, 3.058, 16.657], [1.308, 4.449, 22.14], [1.635, 6.196, 23.958], [4.078, 6.198, 23.894], [10.461, 9.617, 20.338], [6.883, 9.699, 23.946], [1.29, 9.675, 16.537], [9.385, 1.328, 14.789], [9.28, 4.454, 21.935], [4.031, 4.452, 21.938], [9.323, 6.197, 23.899], [7.925, 2.494, 19.571], [1.31, 7.942, 22.139], [8.988, 8.081, 19.94], [5.444, 9.699, 22.422], [6.315, 6.191, 18.504], [7.133, 2.395, 16.467], [6.56, 7.949, 22.129], [2.001, 2.068, 16.71], [7.857, 6.381, 19.833], [1.776, 7.913, 14.597], [0.542, 2.204, 15.217], [5.242, 9.645, 13.949], [1.632, 5.742, 14.847], [9.24, 5.036, 16.391], [2.61, 9.747, 20.162], [1.566, 0.586, 14.617], [2.68, 2.384, 19.558], [5.45, 8.582, 15.405], [2.66, 0.491, 16.142], [2.756, 6.088, 20.093], [3.56, 9.626, 13.112], [10.04, 7.299, 11.957], [10.2, 4.606, 18.501], [0.769, 9.273, 14.719], [0.605, 6.083, 16.694], [7.618, 4.56, 18.13], [7.743, 1.008, 15.444], [8.768, 9.489, 12.34], [5.151, 7.912, 18.172], [8.684, 8.526, 16.724]]}, "notes_on_the_results": {"known_limit": "Where our DFT code holds a lanthanide's 4f shell in the core, it uses pslibrary's PAW files with an added f projector. That projector was set by agreement with VASP, so a repeat in VASP isn't wholly independent. "}, "run_times": ["melt and quench of 2 cells with the learned potential PET-MAD, 64 runs (167 atoms): 2,048 to 5,146 s each on 4 vCPUs (AMD EPYC, Intel Xeon).", "r²SCAN relaxation in our DFT code, 127 runs (167 atoms): 100 to 1,174 s each on 16 vCPUs (AMD EPYC, Intel Xeon).", "HSE06 single point in our DFT code, 4 runs (167 atoms): 507 to 1,115 s each on 16 vCPUs (AMD EPYC, Intel Xeon)."]}